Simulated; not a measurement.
{"formula": "Sc2Zr2O7", "space_group": "C2/m", "property": "electronic permittivity and Born charges", "method": {"name": "HSE06 perturbation theory, with the ions held, on the structure from r²SCAN", "program": "dft", "known_error": "In our tests of HSE06 on 19 crystals without moments, the electronic permittivity was typically 2% from the measured one, and at worst 35% too low."}, "notes": ["The indices and the reflectance, at normal incidence, hold well below the gap and above the vibrations, and the polarisability is by Clausius and Mossotti's relation. A single permittivity is a mean over directions, and the single index and the reflectance follow from the mean electronic permittivity. The principal indices are listed lowest first, and the birefringence is their spread.", "Tensors have x along a and y in the plane of a and b, and a Born tensor is that of the atom at its site's listed position, with a row for each direction of the field. An element's sites are numbered in the structure's order.", "The structure's stability wasn't tested in HSE06.", "The remaining notes are on the crystal's structure and ground state.", "The gap in r²SCAN is typically 20 to 30% too narrow, by our tests."], "structure": {"cell": {"a": 6.707, "b": 8.922, "c": 5.479, "beta": 100.57}, "sites": [["Sc", "4g", 0, 0.3113, 0], ["Zr", "4i", 0.2578, 0, 0.3969], ["O", "2c", 0, 0, 0.5], ["O", "4i", 0.4442, 0, 0.7438], ["O", "8j", 0.2284, 0.1846, 0.1953]], "relaxed_in": "r²SCAN", "starting_structure": "a calculated one from the Alexandria database"}, "values": {"electronic_permittivity": 3.6, "refractive_index": 1.9, "principal_refractive_indices": [1.877, 1.883, 1.934], "birefringence": 0.057, "reflectance_below_the_gap": 0.096, "electronic_polarisability_Å3_per_formula_unit": 17.9, "electronic_permittivity_tensor": [[3.73, 0, -0.03], [0, 3.54, 0], [-0.03, 0, 3.53]], "born_charges_e": [{"site": "Sc", "mean": 3.76, "tensor": [[3.96, 0, 0.12], [0, 3.71, 0], [0.27, 0, 3.62]]}, {"site": "Zr", "mean": 4.73, "tensor": [[5.33, 0, -0.36], [0, 4.38, 0], [-0.53, 0, 4.48]]}, {"site": "O1", "mean": -2.61, "tensor": [[-5.2, 0, 1.27], [0, -1.07, 0], [1.64, 0, -1.57]]}, {"site": "O2", "mean": -2.48, "tensor": [[-2.3, 0, -0.48], [0, -2.03, 0], [-0.4, 0, -3.1]]}, {"site": "O3", "mean": -2.36, "tensor": [[-2.2, 0.37, 0.04], [0.46, -2.76, 1.3], [-0.08, 1.23, -2.11]]}]}, "ground_state": {"method": "r²SCAN", "program": "dft", "energy_above_hull_meV_per_atom": 178, "magnetic_order": "none"}, "run_times": {"this_property": ["HSE06 single point (11 atoms, 16 k-points): 8 s on 16 vCPUs (AMD EPYC).", "HSE06 DFPT permittivity and Born charges with their ground state (11 atoms, 16 k-points, further k-points of its own for the field's response): 31 s on 16 vCPUs (AMD EPYC).", "Together these used 10 vCPU-minutes."]}}